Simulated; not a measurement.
{"formula": "MnRhSe2", "space_group": "Pmm2", "property": "plasma frequency and Fermi velocity", "method": {"name": "r²SCAN+rVV10", "program": "The DFT code and BoltzTraP2 26.3.1", "known_error": "In our tests on 28 metals, its plasma frequencies missed the measured ones by 13% in the median and were mostly too high, most of all in the magnets Fe and FeSn, at 1.7 and 2.6 times the measured."}, "notes": ["BoltzTraP2 interpolated the bands from 220 irreducible k-points. The sums over the Fermi surface are at 300 K, without spin–orbit coupling. The plasma frequency is Drude's, unscreened. All electrons are taken to have one mean free path λ, which isn't calculated. Correlations that make electrons heavier are left out.", "These are the figures of the magnetic order that is given, and can change much with that order.", "The remaining notes are on the crystal's structure and ground state.", "Without a U, r²SCAN+rVV10 can turn an insulating sulfide or selenide with moments into a metal, as r²SCAN did GaV₄S₈ in our tests, though most such metals had no gap in HSE06 either.", "r²SCAN+rVV10 can give a metal moments that are too large, or that the real one lacks, and can choose the wrong order."], "structure": {"cell": {"a": 3.805, "b": 3.963, "c": 5.451}, "sites": [["Mn", "1a", 0, 0, 0], ["Rh", "1d", 0.5, 0.5, 0.0181], ["Se", "1b", 0, 0.5, 0.7356], ["Se", "1c", 0.5, 0, 0.2898]], "relaxed_in": "r²SCAN+rVV10", "starting_structure": "a calculated one from the Alexandria database"}, "values": {"plasma_frequency_eV": 2.57, "rms_fermi_velocity_1e5_m_per_s": 2.62, "resistivity_times_mean_free_path_1e-16_ohm_m2": 20.8, "lowest_plasma_frequency_eV": 1.74, "highest_plasma_frequency_eV": 3.67, "resistivity_times_mean_free_path_along_best_axis_1e-16_ohm_m2": 10.8, "resistivity_times_mean_free_path_along_worst_axis_1e-16_ohm_m2": 39.0}, "ground_state": {"method": "r²SCAN+rVV10", "program": "dft", "energy_above_hull_meV_per_atom": 244, "magnetic_order": "antiferromagnetic"}, "notes_on_the_results": {"notes": ["The plasma frequency is 3.67 eV along b, 1.81 along a and 1.74 along c, with a root mean square of 2.57. On their own k-mesh, these sums have 0.75 states per eV and atom at the Fermi level.", "The resistivity times λ is 10.8 × 10⁻¹⁶ Ω m² along b, 38.5 along a and 39.0 along c, with a harmonic mean of 20.8.", "The remaining notes are on the crystal's structure and ground state.", "The crystal's relaxation began in space group Pm with 4 atoms in the primitive cell, and ended within 0.03 Å of the higher symmetry of space group Pmm2."]}, "run_times": {"this_property": ["r²SCAN+rVV10 single point with band energies, 3 runs (8 atoms, 1,440 k-points, spin-polarised): from 45 s (bands at 96 k-points) to 67 s (bands at 320 k-points) on 16 vCPUs (AMD EPYC), summing to 2.7 min.", "BoltzTraP2, band interpolation and Boltzmann transport, 2 runs (8 atoms, 14 bands): 4 s (96 irreducible k-points) and 4 s (220 irreducible k-points) on 4 vCPUs (Intel Xeon).", "Together these used 44 vCPU-minutes."]}}